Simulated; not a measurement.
{"formula": "Y2Ni2In", "space_group": "Cmmm", "property": "shifts of the vibrations at Γ with pressure", "method": {"name": "harmonic modes at Γ, from force constants by perturbation theory in r²SCAN, in cells with 2% less and more volume, with the shape and atoms relaxed", "program": "The DFT code, with our own scripts for the modes and their slopes", "known_error": "In our only test on a metal, Sb, the slope was nearly twice the measured one, while in 14 insulators without moments, half of 62 measured slopes, all under 10 cm⁻¹ per GPa, were met within 0.4."}, "notes": ["A Grüneisen parameter is −d ln ν/d ln V, and a slope is that times the frequency over the bulk modulus, both at zero pressure and 0 K.", "In our tests, two codes' Grüneisen parameters differed by up to 0.15 for lines above 170 cm⁻¹, and mostly by up to 0.4 for those from 90 to 150, and none under 90 was compared. For a line near 90 cm⁻¹ that pressure softens fast, they were −5.9 and −4.4.", "In our tests on 20 non-magnetic metals in r²SCAN, 1.5 times the k-points along each axis changed the highest line's Grüneisen parameter by 3% or less in 18, and by 10 and 14% in the other two.", "The k-points can move a metal's low modes far: in our tests a denser mesh raised one by half in one metal, and made a large imaginary one real in another."], "caution": "Some of these results are doubtful; see the notes after them.", "values": {"highest_mode_slope_cm-1_per_GPa": 3.3, "highest_mode_gruneisen_parameter": 1.28, "least_gruneisen_parameter_of_modes_from_50_cm-1": 1.0, "modes": [{"frequency_cm-1": 105, "symmetry": "B1u", "allowed_in": "infrared", "gruneisen_parameter": 1.7, "slope_cm-1_per_GPa": 2.2, "kinetic_energy_and_motion": "In 70%, Ni 22%"}, {"frequency_cm-1": 105, "symmetry": "B3u", "allowed_in": "infrared", "gruneisen_parameter": 1.7, "slope_cm-1_per_GPa": 2.1, "kinetic_energy_and_motion": "In 68%, Ni 27%"}, {"frequency_cm-1": 106, "symmetry": "B3g", "allowed_in": "Raman", "gruneisen_parameter": 1.4, "slope_cm-1_per_GPa": 1.7, "kinetic_energy_and_motion": "Y 81%, Ni 19%"}, {"frequency_cm-1": 110, "symmetry": "B1g", "allowed_in": "Raman", "gruneisen_parameter": 1.5, "slope_cm-1_per_GPa": 1.9, "kinetic_energy_and_motion": "Y 92%"}, {"frequency_cm-1": 131, "symmetry": "B2u", "allowed_in": "infrared", "gruneisen_parameter": 2.9, "slope_cm-1_per_GPa": 4.5, "kinetic_energy_and_motion": "In 57%, Ni 42%"}, {"frequency_cm-1": 156, "symmetry": "Ag", "allowed_in": "Raman", "gruneisen_parameter": 1.0, "slope_cm-1_per_GPa": 1.9, "kinetic_energy_and_motion": "Y 83%, Ni 17%"}, {"frequency_cm-1": 157, "symmetry": "B3u", "allowed_in": "infrared", "gruneisen_parameter": 1.9, "slope_cm-1_per_GPa": 3.5, "kinetic_energy_and_motion": "Y 51%, Ni 45%"}, {"frequency_cm-1": 158, "symmetry": "B2u", "allowed_in": "infrared", "gruneisen_parameter": 1.2, "slope_cm-1_per_GPa": 2.3, "kinetic_energy_and_motion": "Y 56%, Ni 29%"}, {"frequency_cm-1": 162, "symmetry": "B1u", "allowed_in": "infrared", "gruneisen_parameter": 2.0, "slope_cm-1_per_GPa": 3.8, "kinetic_energy_and_motion": "Ni 50%, Y 48%"}, {"frequency_cm-1": 166, "symmetry": "B3g", "allowed_in": "Raman", "gruneisen_parameter": 1.3, "slope_cm-1_per_GPa": 2.6, "kinetic_energy_and_motion": "Ni 81%, Y 19%"}, {"frequency_cm-1": 182, "symmetry": "Ag", "allowed_in": "Raman", "gruneisen_parameter": 1.48, "slope_cm-1_per_GPa": 3.2, "kinetic_energy_and_motion": "Ni 83%, Y 17%"}, {"frequency_cm-1": 217, "symmetry": "B1g", "allowed_in": "Raman", "gruneisen_parameter": 1.28, "slope_cm-1_per_GPa": 3.3, "kinetic_energy_and_motion": "Ni 92%"}], "bulk_modulus_GPa": 84, "percent_change_of_axes_for_1_percent_of_volume": {"a": 0.27, "b": 0.32, "c": 0.41}}, "structure": {"cell": {"a": 3.856, "b": 14.214, "c": 3.71}, "sites": [["Y", "4i", 0, 0.1372, 0], ["Ni", "4j", 0, 0.2995, 0.5], ["In", "2c", 0.5, 0, 0.5]], "relaxed_in": "r²SCAN", "starting_structure": "a calculated one from the Materials Project"}, "ground_state": {"method": "r²SCAN", "program": "dft", "energy_above_hull_meV_per_atom": 0, "magnetic_order": "none"}, "notes_on_the_results": {"notes": ["If it's really a metal, free electrons largely hide the infrared lines.", "A separate calculation of its harmonic spectrum, by frozen waves, found no imaginary mode at its own wavevectors."]}, "run_times": {"this_property": ["r²SCAN relaxation in a fixed cell, 8 runs (5 atoms, 972 k-points): from 10 s to 15 s (both of those: 3 steps) on 16 vCPUs (AMD EPYC), summing to 98 s.", "r²SCAN DFPT Γ-point phonons with their ground state, 3 runs (5 atoms, 972 k-points): 3.3 to 11 min each on 16 vCPUs (AMD EPYC), summing to 19 min.", "Together these used 5.5 vCPU-hours."]}}